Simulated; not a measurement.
{"material": "SrSi on H-terminated diamond(001)", "family": "contacts to diamond", "design": {"semiconductor": "diamond", "face": "(001)", "contact": "SrSi", "termination": "H"}, "name": "SrSi on H-terminated diamond(001)", "semiconductor": "diamond", "semiconductor_face": "(001)", "contact": "SrSi", "contact_structure": "relaxed from COD 1538529", "contact_space_group": "Cmcm", "spin": "none, so any magnetic order is left out", "terminating_element": "H", "segregated_element": null, "method": "Periodic cells of alternating semiconductor and contact, each with two interfaces and its own orientation of the contact, which takes the strain. The learned potential PET-MAD chose each cell's endings and arrangement. Our DFT code then relaxed all but the semiconductor's middle in r²SCAN (PAW, 480 eV). A barrier joins r²SCAN's Fermi level to the bulk's HSE06 band edges through the electrostatic potential in that middle, with spin–orbit coupling in the valence edge. It and the interface energy are means of the cell's two interfaces. The interface energy is against the bulk semiconductor and the strained contact, whose strain energy is the learned potential's, at the chemical potentials given, which are in the middle of any range that is left free, and against the pure element for any added atoms. That with no reservoir has each cell at the potentials that favour it least, of those that the two crystals allow. A relaxation has settled once its forces are under 0.12 eV/Å and the next step promises under 0.03 eV, or once they are under 0.35 eV/Å and two steps have gained under 0.03 eV.", "check_against_measurements": {"summary": "This method failed its comparison with measurements on such contacts. Against published hole barriers of 38 contacts on bare or terminated diamond, it was 0.62 eV off (root mean square), and 0.31 eV too high on average. The difference between two contacts or terminations was 0.66 eV off, which ties with the 0.67 eV of predicting none. Compounds and interface energies are unchecked. That comparison came before terminated faces were made to keep their order, and a rerun of most of those cases was no better. The calculated gap is 5.30 eV, against a measured 5.47 (as quoted by Baumann and Nemanich, Journal of Applied Physics 83, 2072, 1998). So these values are this method's, and aren't known to be a real contact's.", "properties": {}}, "notes": ["with one cell, the barrier is that of the arrangement found, and another search could give a different one", "every interface is clean and at 0 K; the search lets the outer 3 to 4 Å of each crystal mix, which for a reactive metal can take up most or all of the contact, as that may be only 11 Å thick", "the search is short and can miss the lowest arrangement, and the barriers have no image lowering or band bending", "the k-mesh is shifted to leave out the zone's centre, so states at a band's very edge aren't sampled; a negative barrier means that the Fermi level lies in the band, and its size is rough", "VASP supplied the band edges' small steps from the k-mesh to the true extrema, and the spin–orbit shift", "each face has one terminating atom for each of its outer atoms, and the search favoured arrangements that keep that layer on it under the contact"], "electron_barrier_eV": 2.14, "hole_barrier_eV": 3.16, "hse06_band_gap_eV": 5.3, "interface_energy_J_per_m2": 0.61, "interface_energy_with_no_reservoir_J_per_m2": 0.61, "values_are": "means over the cells", "cells_without_a_result": 0, "barrier_standard_error_eV": 0.14, "barrier_standard_error_is": "from the 0.14 eV by which such a contact's cells usually scatter", "chemical_potentials_against_the_elements_eV": {"C": 0.0, "Sr": -0.55, "Si": -0.55}, "cells": [{"contact_face": "(010)", "contact_strains_percent": [4.4, -6.9], "area_angstrom2": 38.0, "formula": "C132H12Si12Sr12", "electron_barrier_eV": 2.14, "hole_barrier_eV": 3.16, "interface_energy_J_per_m2": 0.61, "k_mesh": [6, 4, 1], "largest_force_eV_per_angstrom": 0.214, "relaxation_settled": true, "thickest_mixed_layer_angstrom": 0.0, "contact_atoms": 24, "contact_atoms_over_3.6_angstrom_from_the_semiconductors": 23, "structure_from_the_learned_potential": {"lattice_angstrom": [[5.035, 0.0, 0.0], [0.0, 7.553, 0.0], [0.015, -1.034, 39.797]], "species": ["Sr", "Sr", "Si", "Si", "Si", "Si", "Sr", "Sr", "H", "H", "H", "H", "H", "H", "C", "C", "C", "C", "C", "C", "C", "C", "C", "C", "C", "C", "C", "C", "C", "C", "C", "C", "C", "C", "C", "C", "C", "C", "C", "C", "C", "C", "C", "C", "C", "C", "C", "C", "C", "C", "C", "C", "C", "C", "C", "C", "C", "C", "C", "C", "C", "C", "C", "C", "C", "C", "C", "C", "C", "C", "C", "C", "C", "C", "C", "C", "C", "C", "C", "C", "C", "C", "C", "C", "C", "C", "C", "C", "C", "C", "C", "C", "C", "C", "C", "C", "C", "C", "C", "C", "C", "C", "C", "C", "C", "C", "C", "C", "C", "C", "C", "C", "C", "C", "C", "C", "C", "C", "C", "C", "C", "C", "C", "C", "C", "C", "C", "C", "C", "C", "C", "C", "C", "C", "C", "C", "C", "C", "C", "C", "C", "C", "C", "C", "C", "C", "H", "H", "H", "H", "H", "H", "Sr", "Sr", "Si", "Si", "Si", "Si", "Sr", "Sr", "Sr", "Sr", "Si", "Si", "Si", "Si", "Sr", "Sr"], "cartesian_positions_angstrom": [[0.007, 2.049, -15.312], [5.042, 5.838, -15.312], [2.524, 3.943, -14.492], [2.524, 0.168, -14.488], [2.52, 5.832, -13.012], [2.52, 2.054, -13.008], [0.001, 3.939, -12.111], [0.004, 0.16, -12.016], [1.28, 6.28, -9.818], [3.763, 6.275, -9.822], [3.748, 1.275, -9.819], [1.291, 1.278, -9.822], [3.722, 3.765, -9.811], [1.308, 3.756, -9.808], [4.22, 3.776, -8.828], [0.815, 3.772, -8.823], [4.225, 1.257, -8.826], [0.808, 6.296, -8.823], [0.814, 1.258, -8.829], [4.227, 6.293, -8.823], [3.872, 2.518, -8.017], [1.165, 5.036, -8.018], [3.87, 5.035, -8.02], [3.872, 0.0, -8.018], [1.165, 0.001, -8.021], [1.168, 2.513, -8.014], [2.518, 5.032, -7.209], [2.52, 2.521, -7.203], [2.518, 0.007, -7.211], [-0.0, 5.03, -7.031], [5.038, -0.006, -7.029], [5.037, 2.514, -7.024], [2.517, 3.779, -6.279], [2.522, 6.298, -6.287], [2.515, 1.259, -6.279], [0.004, 6.289, -6.175], [0.006, 3.774, -6.173], [5.038, 1.254, -6.173], [1.278, 6.293, -5.341], [3.763, 3.777, -5.34], [1.275, 1.254, -5.337], [1.277, 3.777, -5.333], [3.764, 6.293, -5.341], [3.761, 1.258, -5.341], [1.273, 5.036, -4.446], [1.274, 2.515, -4.449], [3.761, 5.033, -4.449], [3.762, 2.517, -4.451], [3.764, 7.552, -4.45], [1.272, 7.549, -4.447], [2.518, 0.0, -3.561], [2.518, 2.518, -3.561], [2.518, 5.036, -3.561], [0.0, 0.0, -3.561], [0.0, 2.518, -3.561], [0.0, 5.036, -3.561], [2.518, 1.259, -2.67], [2.518, 3.777, -2.67], [2.518, 6.294, -2.67], [0.0, 1.259, -2.67], [0.0, 3.777, -2.67], [5.036, 6.294, -2.67], [3.777, 6.294, -1.78], [3.777, 1.259, -1.78], [3.777, 3.777, -1.78], [1.259, 6.294, -1.78], [1.259, 1.259, -1.78], [1.259, 3.777, -1.78], [3.777, 7.553, -0.89], [3.777, 2.518, -0.89], [3.777, 5.036, -0.89], [1.259, 7.553, -0.89], [1.259, 2.518, -0.89], [1.259, 5.036, -0.89], [0.0, 5.036, 0.0], [0.0, 0.0, 0.0], [0.0, 2.518, 0.0], [2.518, 5.036, 0.0], [2.518, 0.0, 0.0], [2.518, 2.518, 0.0], [0.0, 6.294, 0.89], [0.0, 1.259, 0.89], [0.0, 3.777, 0.89], [2.518, 6.294, 0.89], [2.518, 1.259, 0.89], [2.518, 3.777, 0.89], [1.259, 3.777, 1.78], [1.259, 6.294, 1.78], [1.259, 1.259, 1.78], [3.777, 3.777, 1.78], [3.777, 6.294, 1.78], [3.777, 1.259, 1.78], [1.259, 5.036, 2.67], [1.259, 7.553, 2.67], [1.259, 2.518, 2.67], [3.777, 5.036, 2.67], [3.777, 7.553, 2.67], [3.777, 2.518, 2.67], [2.518, 2.518, 3.561], [2.518, 5.036, 3.561], [2.518, 0.0, 3.561], [5.036, 2.518, 3.561], [5.036, 5.036, 3.561], [5.036, 0.0, 3.561], [2.519, 3.777, 4.448], [2.515, 1.259, 4.446], [2.516, 6.293, 4.445], [5.037, 3.776, 4.457], [5.034, 6.296, 4.454], [5.033, 1.257, 4.456], [3.764, 3.776, 5.34], [1.273, 3.777, 5.34], [1.271, 6.293, 5.34], [3.761, 6.291, 5.336], [3.761, 1.26, 5.341], [1.27, 1.261, 5.342], [3.759, -0.004, 6.225], [1.272, 2.521, 6.233], [3.759, 2.519, 6.23], [3.762, 5.036, 6.228], [1.273, 5.034, 6.228], [1.269, 7.553, 6.228], [5.036, 5.037, 7.062], [5.032, 7.555, 7.067], [5.032, 2.516, 7.068], [2.517, 2.519, 7.174], [2.515, -0.002, 7.171], [2.516, 5.036, 7.167], [5.032, 6.292, 7.917], [5.029, 1.259, 7.919], [5.033, 3.781, 7.917], [2.517, 6.293, 8.099], [2.514, 1.258, 8.099], [2.514, 3.778, 8.095], [3.87, 6.294, 8.905], [1.159, 6.292, 8.905], [3.865, 1.257, 8.907], [3.864, 3.778, 8.908], [1.16, 1.26, 8.906], [1.166, 3.779, 8.903], [4.22, 2.516, 9.715], [0.806, 7.553, 9.708], [4.219, 7.552, 9.714], [0.811, 2.521, 9.712], [0.811, 5.032, 9.712], [4.224, 5.037, 9.71], [3.752, 2.531, 10.711], [1.31, 5.045, 10.693], [1.279, 7.529, 10.7], [3.728, 5.045, 10.693], [3.752, 7.529, 10.71], [1.27, 2.526, 10.713], [0.021, 1.04, 12.929], [0.018, 4.815, 13.01], [2.533, 6.71, 13.905], [2.532, 2.933, 13.911], [2.534, 1.044, 15.386], [2.534, 4.824, 15.391], [0.014, 6.712, 16.217], [0.014, 2.925, 16.217], [2.537, 1.023, 18.749], [2.538, 4.8, 18.748], [0.018, 2.914, 19.598], [0.018, 6.691, 19.599], [0.018, 1.026, 21.097], [0.018, 4.803, 21.097], [2.534, 2.911, 21.951], [2.534, 6.688, 21.95]]}, "structure_relaxed_in_r2scan": {"lattice_angstrom": [[5.035, 0.0, 0.0], [0.0, 7.553, 0.0], [0.009, -1.018, 40.026]], "species": ["Sr", "Sr", "Si", "Si", "Si", "Si", "Sr", "Sr", "H", "H", "H", "H", "H", "H", "C", "C", "C", "C", "C", "C", "C", "C", "C", "C", "C", "C", "C", "C", "C", "C", "C", "C", "C", "C", "C", "C", "C", "C", "C", "C", "C", "C", "C", "C", "C", "C", "C", "C", "C", "C", "C", "C", "C", "C", "C", "C", "C", "C", "C", "C", "C", "C", "C", "C", "C", "C", "C", "C", "C", "C", "C", "C", "C", "C", "C", "C", "C", "C", "C", "C", "C", "C", "C", "C", "C", "C", "C", "C", "C", "C", "C", "C", "C", "C", "C", "C", "C", "C", "C", "C", "C", "C", "C", "C", "C", "C", "C", "C", "C", "C", "C", "C", "C", "C", "C", "C", "C", "C", "C", "C", "C", "C", "C", "C", "C", "C", "C", "C", "C", "C", "C", "C", "C", "C", "C", "C", "C", "C", "C", "C", "C", "C", "C", "C", "C", "C", "H", "H", "H", "H", "H", "H", "Sr", "Sr", "Si", "Si", "Si", "Si", "Sr", "Sr", "Sr", "Sr", "Si", "Si", "Si", "Si", "Sr", "Sr"], "cartesian_positions_angstrom": [[0.007, 2.05, -15.518], [5.042, 5.83, -15.517], [2.527, 3.939, -14.614], [2.527, 0.164, -14.612], [2.52, 5.828, -13.124], [2.52, 2.051, -13.121], [0.004, 3.941, -12.354], [0.004, 0.161, -12.326], [1.26, 6.286, -9.835], [3.774, 6.284, -9.838], [3.77, 1.276, -9.838], [1.268, 1.276, -9.84], [3.756, 3.772, -9.832], [1.278, 3.769, -9.829], [4.221, 3.777, -8.838], [0.812, 3.775, -8.835], [4.224, 1.26, -8.838], [0.811, 6.296, -8.833], [0.813, 1.26, -8.84], [4.222, 6.295, -8.835], [3.867, 2.518, -8.024], [1.167, 5.035, -8.024], [3.867, 5.035, -8.024], [3.868, 0.002, -8.026], [1.17, 0.003, -8.026], [1.169, 2.516, -8.023], [2.517, 5.037, -7.215], [2.518, 2.517, -7.213], [2.519, 0.002, -7.215], [-0.001, 5.036, -7.033], [5.037, 0.0, -7.036], [5.035, 2.517, -7.033], [2.516, 3.778, -6.289], [2.518, 6.296, -6.287], [2.517, 1.258, -6.285], [0.0, 6.296, -6.182], [0.001, 3.776, -6.182], [5.037, 1.258, -6.181], [1.272, 6.294, -5.343], [3.763, 3.778, -5.346], [1.272, 1.259, -5.341], [1.272, 3.778, -5.342], [3.765, 6.294, -5.342], [3.765, 1.26, -5.343], [1.273, 5.036, -4.451], [1.273, 2.52, -4.452], [3.762, 5.034, -4.452], [3.762, 2.521, -4.454], [3.763, 7.554, -4.453], [1.273, 7.552, -4.452], [2.518, 0.0, -3.561], [2.518, 2.518, -3.561], [2.518, 5.036, -3.561], [0.0, 0.0, -3.561], [0.0, 2.518, -3.561], [0.0, 5.036, -3.561], [2.518, 1.259, -2.67], [2.518, 3.777, -2.67], [2.518, 6.294, -2.67], [0.0, 1.259, -2.67], [0.0, 3.777, -2.67], [5.036, 6.294, -2.67], [3.777, 6.294, -1.78], [3.777, 1.259, -1.78], [3.777, 3.777, -1.78], [1.259, 6.294, -1.78], [1.259, 1.259, -1.78], [1.259, 3.777, -1.78], [3.777, 7.553, -0.89], [3.777, 2.518, -0.89], [3.777, 5.036, -0.89], [1.259, 7.553, -0.89], [1.259, 2.518, -0.89], [1.259, 5.036, -0.89], [0.0, 5.036, 0.0], [0.0, 0.0, 0.0], [0.0, 2.518, 0.0], [2.518, 5.036, 0.0], [2.518, 0.0, 0.0], [2.518, 2.518, 0.0], [0.0, 6.294, 0.89], [0.0, 1.259, 0.89], [0.0, 3.777, 0.89], [2.518, 6.294, 0.89], [2.518, 1.259, 0.89], [2.518, 3.777, 0.89], [1.259, 3.777, 1.78], [1.259, 6.294, 1.78], [1.259, 1.259, 1.78], [3.777, 3.777, 1.78], [3.777, 6.294, 1.78], [3.777, 1.259, 1.78], [1.259, 5.036, 2.67], [1.259, 7.553, 2.67], [1.259, 2.518, 2.67], [3.777, 5.036, 2.67], [3.777, 7.553, 2.67], [3.777, 2.518, 2.67], [2.518, 2.518, 3.561], [2.518, 5.036, 3.561], [2.518, 0.0, 3.561], [5.036, 2.518, 3.561], [5.036, 5.036, 3.561], [5.036, 0.0, 3.561], [2.519, 3.777, 4.446], [2.518, 1.259, 4.446], [2.515, 6.294, 4.446], [5.035, 3.777, 4.456], [5.036, 6.295, 4.456], [5.035, 1.258, 4.456], [3.762, 3.778, 5.342], [1.274, 3.776, 5.34], [1.273, 6.294, 5.343], [3.761, 6.297, 5.339], [3.762, 1.255, 5.342], [1.273, 1.26, 5.341], [3.761, -0.002, 6.235], [1.274, 2.518, 6.231], [3.762, 2.516, 6.228], [3.761, 5.038, 6.229], [1.271, 5.034, 6.23], [1.272, 7.555, 6.231], [5.034, 5.035, 7.068], [5.036, 7.554, 7.07], [5.035, 2.517, 7.066], [2.519, 2.52, 7.175], [2.515, -0.001, 7.179], [2.516, 5.033, 7.174], [5.034, 6.294, 7.918], [5.037, 1.26, 7.921], [5.036, 3.776, 7.919], [2.516, 6.29, 8.102], [2.52, 1.262, 8.102], [2.515, 3.777, 8.104], [3.866, 6.294, 8.908], [1.164, 6.298, 8.909], [3.869, 1.255, 8.911], [3.867, 3.778, 8.909], [1.171, 1.255, 8.91], [1.166, 3.776, 8.913], [4.225, 2.517, 9.717], [0.814, 7.554, 9.726], [4.226, 7.551, 9.722], [0.815, 2.513, 9.721], [0.814, 5.038, 9.72], [4.223, 5.037, 9.72], [3.776, 2.528, 10.719], [1.282, 5.044, 10.713], [1.269, 7.538, 10.726], [3.757, 5.045, 10.713], [3.772, 7.534, 10.722], [1.265, 2.522, 10.724], [0.014, 1.037, 13.181], [0.014, 4.81, 13.21], [2.531, 6.7, 13.973], [2.531, 2.923, 13.977], [2.534, 1.034, 15.463], [2.534, 4.813, 15.466], [0.016, 6.702, 16.366], [0.016, 2.922, 16.365], [2.534, 1.035, 18.828], [2.534, 4.811, 18.828], [0.016, 2.923, 19.684], [0.016, 6.7, 19.684], [0.017, 1.035, 21.18], [0.017, 4.812, 21.18], [2.534, 2.923, 22.04], [2.534, 6.7, 22.039]]}}], "run_times": ["structure search with the learned potential PET-MAD (168 atoms): 928 s on 16 vCPUs (Intel Xeon).", "r²SCAN relaxation in our DFT code (168 atoms): 373 s on 16 vCPUs (Intel Xeon).", "r²SCAN single point in our DFT code (168 atoms): 498 s on 16 vCPUs (Intel Xeon)."]}